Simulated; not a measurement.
{"formula": "NaTl2TiBr6", "space_group": "P-1", "property": "band gap", "method": {"name": "HSE06, without phonons or spin–orbit coupling, but for the values that name the coupling", "program": "dft", "known_error": "In our tests on 44 magnetic insulators of 3d metals, HSE06 missed the measured gap, mostly an edge of absorption, by 0.7 eV on average, and was usually too wide."}, "notes": ["The least direct gap is taken within one spin.", "HSE06's band edges were sought on its k-mesh, at points where the ground state's bands lie at or near their edges, and where its own levels pointed to a narrower gap. So a place that symmetry doesn't fix is usually taken from those bands, and is only rough.", "HSE06 can hold up moments and open a false gap in a compound that is really a metal, as many with one d electron or a mixed valence are.", "That is with the moments along c, and is only an estimate, since a magnet's band edges may be other states in the two methods.", "Coordinates of k are in the reciprocal axes of the conventional cell.", "The remaining notes are on the crystal's structure and ground state.", "r²SCAN+U+rVV10 can choose the wrong magnetic order, or give one to a crystal that really has none.", "A U can give moments to a compound with one d electron that really has none, as it does the metal SrVO₃, and VO₂, whose ions really pair.", "With a U, an order of the d orbitals can distort a crystal far more than it really does."], "caution": "The crystal's structure or ground state is in some doubt; see the notes after the results.", "structure": {"cell": {"a": 7.363, "b": 7.441, "c": 7.498, "alpha": 119.47, "beta": 90.85, "gamma": 117.45}, "sites": [["Na", "1a", 0, 0, 0], ["Tl", "2i", 0.2646, 0.5069, 0.7389], ["Ti", "1f", 0.5, 0, 0.5], ["Br", "2i", 0.1814, 0.9546, 0.3001], ["Br", "2i", 0.2905, 0.5235, 0.3011], ["Br", "2i", 0.3327, 0.0236, 0.8068]], "relaxed_in": "r²SCAN+U+rVV10 (U = 1.4 eV on Ti)", "starting_structure": "a calculated one from the Alexandria database"}, "values": {"band_gap_eV": 2.4, "gap_type": "indirect", "valence_top_at": "near k = (0.6, −0.59, 0.35)", "conduction_bottom_at": "Γ", "least_direct_gap_eV": 2.62, "least_direct_gap_at": "zone-boundary point k = (0, 0, 0.5)", "band_gap_with_spin_orbit_eV": 2.39, "sizes_of_the_largest_moments_within_atomic_spheres_μB": {"Ti": 0.86}}, "ground_state": {"method": "r²SCAN+U+rVV10", "program": "dft", "energy_above_hull_meV_per_atom": 3, "band_gap_eV": 1.54, "band_gap_with_spin_orbit_eV": 1.53, "magnetic_order": "ferromagnetic", "kind_of_order_is_decided_in_this_method": false}, "notes_on_the_results": {"notes": ["Both edges belong to the majority spin.", "The gap with spin–orbit coupling is HSE06's, less the 0.01 eV that the coupling takes from the gap in r²SCAN+U+rVV10 on this structure.", "The remaining notes are on the crystal's structure and ground state.", "The crystal's relaxation began in space group R3 with 10 atoms in the primitive cell, and didn't keep that symmetry.", "The magnetic order is undecided, since the lowest states are too close to rank with confidence. The spins lie 7.4 Å or more apart and hardly couple, so they would be paramagnetic at all but the lowest temperatures.", "The gap depends on the order: in r²SCAN+U+rVV10 and on the same k-points, another state, with opposed spins and no net moment, has a gap that is 0.13 eV wider."]}, "run_times": {"this_property": ["HSE06 single point with band energies (10 atoms, 3×3×3 k-mesh, bands at 9 k-points, spin-polarised): 1.7 min on 16 vCPUs (Intel Xeon)."]}}